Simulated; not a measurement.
{"formula": "CaGeO3", "space_group": "Pnma", "property": "relaxed structure and ground state", "method": {"name": "r²SCAN0", "program": "dft", "in_general": "The crystal is relaxed with density functional theory in a plane-wave PAW code, using r²SCAN0, a hybrid of r²SCAN with a quarter of exact exchange, with spin. DFT starts from a learned potential's guess (PET-MAD or PET-OMat) where that lies near the starting structure, and from the starting structure too where the guess goes far. A few collinear magnetic orders are tried wherever a moment survives, and the relaxation keeps the starting symmetry unless such an order lowers it. All this is at 0 K, for perfectly ordered crystals, without zero-point energy, spin–orbit coupling, a Hubbard U or long-range dispersion forces. Here r²SCAN relaxes each crystal first and searches its magnetic orders. r²SCAN0 then relaxes it again on a coarser k-mesh, and its energy is corrected to the usual mesh by the change that r²SCAN shows between the two. In HSE06, where we tested it, that leaves an error of about 2 meV per atom in an insulator, and up to 20 in a metal. Where both functionals give a crystal no moments and a gap of over 0.15 eV, and r²SCAN shows that the coarser mesh displaces its structure, that is corrected in the same way."}, "values": {"volume_Å3_per_atom": 10.11, "density_g_per_cm3": 5.28, "formation_energy_eV_per_atom": -2.498, "band_gap_eV": 5.33, "least_direct_gap_eV": 5.38, "magnetic_order": "none"}, "structure": {"cell": {"a": 5.238, "b": 7.392, "c": 5.224}, "sites": [["Ca", "4c", 0.0309, 0.25, 0.4941], ["Ge", "4a", 0, 0, 0], ["O", "4c", 0.49, 0.25, 0.563], ["O", "8d", 0.2171, 0.5327, 0.7164]], "relaxed_in": "r²SCAN0", "starting_structure": "a calculated one from the Materials Project", "before_relaxation": {"space_group": "Pnma", "cell": {"a": 5.374, "b": 7.553, "c": 5.332}, "sites": [["Ca", "4c", 0.0399, 0.25, 0.4917], ["Ge", "4a", 0, 0, 0], ["O", "4c", 0.484, 0.25, 0.5737], ["O", "8d", 0.2121, 0.5384, 0.7104]]}}, "notes_on_the_results": {"notes": ["Relaxed CaGeO₃: space group Pnma, 20 atoms in the primitive cell, 10.11 Å³ per atom, 5.28 g/cm³", "Neighbours: Ca has 10 O at 2.32 to 2.92 Å [2 more O at 3.06 Å]. Ge has 6 O at 1.88 Å [GeO₆ octahedron]. O1 has 2 Ge at 1.88 Å (160° apart) and 4 Ca (2 at 2.32 to 2.43 and 2 at 2.86 to 2.92 Å). O2 has 2 Ge at 1.88 Å (159° apart) and 3 Ca (1 at 2.34, 1 at 2.54 and 1 at 2.58 Å). The shortest Ca–Ge distance is 3.07 Å, Ca–Ca 3.66 Å and Ge–Ge 3.70 Å.", "Formation energy: −2.498 eV per atom, from fcc Ca (space group Fm-3m), Ge (space group Fd-3m) and O₂ molecules.", "Magnetism: no moments.", "r²SCAN had relaxed the crystal to 10.36 Å³ per atom.", "Band gap (r²SCAN0): 5.33 eV, indirect, from the zone-boundary point k = (0.5, 0, 0.5) to Γ. The least direct gap is 5.38 eV, at Γ. On this structure r²SCAN's gap is 3.09 eV, and its least direct gap is 3.15 eV. Here k is in the reciprocal axes of the conventional cell."]}, "run_times": {"this_calculation": ["r²SCAN single point, 4 runs (20 atoms): from 5 s (24 k-points) to 21 s (200 k-points) on 4 vCPUs (AMD EPYC), summing to 56 s.", "r²SCAN relaxation (20 atoms, 54 k-points, 5 steps): 5 s on 16 vCPUs (AMD EPYC).", "r²SCAN0 relaxation (20 atoms, 24 k-points, 5 steps): 57 s on 16 vCPUs (Intel Xeon).", "r²SCAN single point with band energies (20 atoms, 54 k-points, bands at 81 k-points): 9 s on 16 vCPUs (Intel Xeon).", "r²SCAN single point with band energies (20 atoms, 54 k-points, bands at 16 k-points): 7 s on 4 vCPUs (AMD EPYC).", "r²SCAN0 single point with band energies (20 atoms, 24 k-points, bands at 2 k-points): 35 s on 16 vCPUs (Intel Xeon).", "Together these used 32 vCPU-minutes."]}}